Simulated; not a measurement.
{"formula": "AuSn2P", "space_group": "R3m", "property": "relaxed structure and formation energy", "method": {"name": "r²SCAN", "program": "our DFT code", "known_error": "On compounds other than oxides and halides in our tests, it missed measured formation enthalpies by 0.06 eV per atom and volumes by 1.6% on average. Its competing phases and elements may have used any of our builds. Put on one zero, their energies agreed within 0.13 meV per atom in nine of ten, but about one magnetic run in fifty ended in another state."}, "notes": ["A learned potential took the relaxation's first steps, and DFT finished it. No distortion of lower symmetry was looked for, except any that an order of spins or orbitals brings, so the crystal may be unstable against one.", "The values with spin–orbit coupling rest on a further run, with no atom moved. All the others leave it out. In our tests on six compounds, our DFT code and VASP differed by 0.01 eV per atom on average in the coupling's effect on the formation energy.", "The hull is built from a list of measured and predicted phases of these elements, in the same method. Most of those were relaxed by a learned potential and then loosely by DFT, which in a few left the potential's cell as it was.", "In our tests the cohesive energies of 22 transition metals missed by 0.4 eV per atom on average, and a compound carries its elements' errors in proportion.", "The states at the Fermi level are averaged over about 0.1 eV.", "A label such as Sn1 counts that element's sites, in the structure's order.", "The formation energy is relative to fcc Au, grey Sn and black P (measured enthalpies usually start from red P or else from white P, which lies higher).", "r²SCAN puts grey tin, the reference for Sn, about 0.1 eV per atom too far below white tin, the metal (against the real difference in Mehl et al., arXiv:2010.07168). So a metal's formation energy can be about 0.1 eV too high for each Sn atom, as our fit to measured intermetallics also finds, with a wide scatter. That changes its energy above the hull only where elemental Sn is a competing phase."], "caution": "Some of these results are doubtful; see the notes after them.", "values": {"formation_energy_eV_per_atom": 0.024, "energy_above_hull_meV_per_atom": 122, "cohesive_energy_eV_per_atom": 3.31, "band_gap_eV": 0.0, "states_at_fermi_level_per_eV_per_atom": 0.32, "unenhanced_sommerfeld_coefficient_mJ_per_K2_per_mol_of_atoms": 0.75, "density_g_per_cm3": 8.61, "volume_Å3_per_atom": 22.44, "magnetic_order": "none", "formation_energy_with_spin_orbit_eV_per_atom": 0.035, "band_gap_with_spin_orbit_eV": 0.0, "states_at_fermi_level_with_spin_orbit_per_eV_per_atom": 0.33, "dimensions_of_bonding": 3, "is_polar": true, "nearest_neighbours_Å": {"Sn–P": 2.76, "Au–Sn": 2.86}, "neighbours": {"Au": "6 Sn (3 at 2.86 and 3 at 2.95 Å) [trigonal prism]", "Sn1": "3 P at 2.76 Å and 3 Au at 2.95 Å", "Sn2": "3 P at 2.77 Å and 3 Au at 2.86 Å", "P": "6 Sn (3 at 2.76 and 3 at 2.77 Å) [PSn₆ octahedron, angles 86 to 93°]"}, "shortest_distances_of_other_pairs_Å": {"Au–Au": 3.79, "Sn–Sn": 3.79}, "lowest_mixture_of_other_formulas": [{"formula": "Au2Sn3", "space_group": "Pnma", "share_of_atoms": 0.536, "formation_energy_eV_per_atom": -0.115, "structure_is_from": "our own calculations"}, {"formula": "SnP", "space_group": "P-3", "share_of_atoms": 0.333, "formation_energy_eV_per_atom": -0.053, "structure_is_from": "our own calculations"}, {"formula": "Au3SnP7", "space_group": "P2_1/m", "share_of_atoms": 0.131, "formation_energy_eV_per_atom": -0.14, "structure_is_from": "the Materials Project"}], "energy_above_that_mixture_meV_per_atom": 122}, "structure": {"cell": {"a": 3.794, "c": 21.604}, "sites": [["Au", "3a", 0, 0, 0], ["Sn", "3a", 0, 0, 0.2415], ["Sn", "3a", 0, 0, 0.4183], ["P", "3a", 0, 0, 0.8302]], "relaxed_in": "r²SCAN", "before_relaxation": {"source": "a calculated one from the Alexandria database", "space_group": "R3m", "cell": {"a": 3.817, "c": 21.797}, "sites": [["Au", "3a", 0, 0, 0], ["Sn", "3a", 0, 0, 0.2418], ["Sn", "3a", 0, 0, 0.4192], ["P", "3a", 0, 0, 0.8309]]}}, "notes_on_the_results": {"notes": ["Through its 3 P, each Sn shares edges with 3 Sn, and corners with 9 Sn (Sn–P–Sn 86 to 180°). That count leaves out Au.", "Another structure of this formula, one from Alexandria in space group R-3m, lies 85 meV per atom below the crystal. That structure has a formation energy of −0.062 eV per atom and 22.2 Å³ per atom, and is listed with 4 atoms in its primitive cell. On its own mesh of k-points, that structure's gap is zero in r²SCAN.", "No lower state came from starting with parallel or opposed spins."]}, "run_times": {"relaxation_and_ground_state": ["The learned potential PET-MAD, first guess at the structure, which DFT may not use (4 atoms): 15 s on 4 vCPUs (Intel Xeon).", "Our DFT code, r²SCAN single point, 7 runs: from 7 s (4 atoms, 400 k-points, light settings) to 36 s (8 atoms, 200 k-points, spin-polarised, light settings) on 4 vCPUs (Intel Xeon), summing to 1.7 min.", "Our DFT code, r²SCAN single point (8 atoms, 216 k-points, spin-polarised, light settings): 19 s on 16 vCPUs (Intel Xeon).", "Our DFT code, r²SCAN relaxation (4 atoms, 400 k-points, 5 steps): 19 s on 4 vCPUs (Intel Xeon).", "Our DFT code, r²SCAN relaxation (4 atoms, 2,916 k-points, 5 steps): 27 s on 16 vCPUs (Intel Xeon).", "Our DFT code, r²SCAN single point with band energies (4 atoms, 578 k-points, bands at 300 k-points): 28 s on 4 vCPUs (Intel Xeon).", "Our DFT code, r²SCAN single point with density of states (4 atoms, 1,728 k-points): 42 s on 4 vCPUs (Intel Xeon).", "Our DFT code, r²SCAN+SOC single point with density of states (4 atoms, 1,728 k-points): 33 s on 16 vCPUs (Intel Xeon).", "Together these used 35 vCPU-minutes."]}}